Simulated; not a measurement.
{"formula": "Ba3Pt2Zn9", "space_group": "Immm", "property": "Bader charges", "method": {"name": "r²SCAN, with Bader's analysis of the density", "program": "our DFT code", "known_error": "In our tests on over 100 crystals, our DFT code's and VASP's mean charges of an element differed by 0.01 e in the median, and by about 0.3 e at most, in perchlorates, where our DFT code's match a calculation with all the electrons."}, "notes": ["Sites are numbered by element in the order of the structure's list, and are given only where an element's atoms differ by 0.05 e or more.", "A Bader charge is not an oxidation state: in a salt it's usually smaller, and in an alloy it also counts how the atoms share the space.", "Our own script averages the atoms' charges, and gives any maximum of the density on a bond between two like atoms of a non-metal or metalloid to those atoms.", "Electrons between the atoms, as in an electride, count as an atom's unless the density has a maximum there.", "The values leave out spin–orbit coupling."], "structure": {"cell": {"a": 4.453, "b": 11.031, "c": 12.778}, "sites": [["Ba", "2a", 0, 0, 0], ["Ba", "4i", 0, 0, 0.3081], ["Pt", "4h", 0, 0.2564, 0.5], ["Zn", "2d", 0.5, 0, 0.5], ["Zn", "8l", 0, 0.2906, 0.1024], ["Zn", "8l", 0, 0.3005, 0.306]], "relaxed_in": "r²SCAN", "starting_structure": "a calculated one from the Alexandria database"}, "values": {"mean_charges_e": {"Ba": 1.21, "Pt": -1.25, "Zn": -0.12}, "charges_of_unlike_sites_e": {"Ba1": 1.3, "Ba2": 1.16, "Zn1": -0.35, "Zn2": 0.0, "Zn3": -0.19}, "mean_basin_volumes_Å3": {"Ba": 28.2, "Pt": 27.8, "Zn": 19.3}}, "ground_state": {"method": "r²SCAN", "program": "our DFT code", "energy_above_hull_meV_per_atom": 98, "magnetic_order": "none"}, "run_times": {"this_property": ["Our DFT code, r²SCAN single point with Bader charges (14 atoms, 288 k-points): 30 s on 16 vCPUs (Intel Xeon)."]}}